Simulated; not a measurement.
{"material": "amorphous Si₄₆N₂₈B₁₅C₁₁ at 2.865 g/cm³", "nominal_atomic_percent": {"B": 15.0, "C": 11.0, "N": 28.0, "Si": 46.0}, "how_its_cells_were_made": "Learned potentials (NEPs) cooled 6 melts of about 100 atoms (starting temperature 3700 to 4300 K) at 8.1 to 38 K/ps, at the stated density. Of several coolings of each, the amorphous one of lowest energy was annealed by the learned potential PET-MAD. The amorphous ones were 6 from NEP89. VASP, in r²SCAN+rVV10 without spin, then relaxed each glass's atoms at 0 K. Springs hindered gas molecules from forming while it was hot. The density is an input. So fast a quench leaves far more dangling bonds than a real film has, and the composition may really crystallise or unmix.", "cells": 6, "density": {"method": "It's an input.", "g_per_cm3": 2.86}, "pressure": {"method": "The static pressure at that density, in r²SCAN+rVV10 by our DFT code.", "known_error": "It was within 1.5 GPa of VASP's in 19 films. It depends on the quench, and isn't a prediction of a deposited film's stress.", "gpa": 2.5}, "thermal_conductivity": {"method": "Calculated by the harmonic theory of Allen and Feldman, in r²SCAN+rVV10 without spin, by our plane-wave PAW DFT code. That relaxed each cell's atoms again at its volume, to 0.003 eV/Å, and found its force constants by perturbation theory, at 500 eV and the k-point (¼, ¼, ¼). They were interpolated to 4×4×4 wavevectors, with the long-ranged forces of the Born charges. Those forces are left out in cells 1, 2, 5 and 6, and the levels there are smeared by 0.05 eV. A mode's diffusivity sums its couplings to the others by the heat flux, and we gave that sum's delta function a Gaussian's standard deviation of 1.6 to 1.8 meV, which is four spacings of the lower half of the modes. The modes have Bose–Einstein statistics, and the structure is frozen at every temperature. Anharmonicity, the long free paths of sound waves, any electrons' heat and a film's interfaces are left out.", "known_error": "It failed its check, and can read far too low. For 17 films of silicon nitride, silicon and carbon at room temperature, it gave a median 0.7 of the measured value, and 0.4 to 1.0 for eight in ten. It told them apart no better than one constant does. Hydrogenated silicon came out at a third of the measured value, and a bulk diamond-like carbon at under a tenth. Three carbon films read 0.8 to 1.5 at room temperature, and 0.4 to 0.9 at 100 K.", "numerical_tests": "In tests on ten networks' cells, more k-points moved the value at 300 K by 1% or less, and the Born charges' forces by up to 3%. Twice the atoms raised silicon's by 11%. VASP's force constants, with our own sum, agreed within about 1% in one cell.", "cautions": ["Some of these results are doubtful; see the notes after them."], "at_300_k_w_per_m_k": 1.16, "its_standard_error_over_the_cells": 0.02, "by_cell_at_300_k_w_per_m_k": {"1": 1.21, "2": 1.21, "3": 1.22, "4": 1.1, "5": 1.1, "6": 1.14}, "thermal_diffusivity_at_300_k_mm2_per_s": 0.548, "by_temperature_w_per_m_k": {"100 K": 0.48, "150 K": 0.748, "200 K": 0.939, "250 K": 1.07, "300 K": 1.16, "400 K": 1.28, "500 K": 1.34, "600 K": 1.38}, "notes_on_the_results": {"cautions": ["In cell 1, halving or doubling the Gaussian changes the value at 300 K by 11%.", "In every cell, halving or doubling the Gaussian changes the value at 100 K by 16 to 23%.", "Cell 5: Its response to a field was very uneven, or off by over 10% by the program's estimate, so it was run again without the field."]}}, "minimum_thermal_conductivity": {"method": "Cahill and Pohl's formula, for comparison, with the speeds of sound from Voigt's averages of VASP's r²SCAN+rVV10 elastic constants. For those a learned potential proposed how the ions follow a strain.", "known_error": "For 17 films, the value at 300 K was a median 0.75 of the measured one, and 0.55 to 1.5 for eight in ten. It told them apart no better than one constant does.", "longitudinal_and_transverse_speeds_km_per_s": [10.0, 5.77], "at_300_k_w_per_m_k": 1.6, "at_high_temperature_w_per_m_k": 2.4}, "thermodynamics": {"method": "Our harmonic sums over the same r²SCAN+rVV10 modes of our DFT code, at constant volume.", "known_error": "They weren't checked against measurements. They leave out anharmonicity, expansion, the glass transition and the configurational entropy.", "heat_capacity_j_per_g_k": {"100 K": 0.187, "150 K": 0.352, "200 K": 0.504, "250 K": 0.634, "300 K": 0.741, "400 K": 0.898, "500 K": 0.999, "600 K": 1.07}, "vibrational_entropy_at_300_k_j_per_k_and_mole_of_atoms": 11.2, "zero_point_energy_mev_per_atom": 103.0}, "vibrations": {"method": "Our sums over the same harmonic r²SCAN+rVV10 modes and Allen–Feldman diffusivities of our DFT code, with the cells pooled. A participation ratio is 1 where all atoms share a mode's energy equally.", "known_error": "They weren't checked against measurements. In four cells of various glasses, VASP's wavenumbers agreed within about 5 cm⁻¹ (root mean square). So small a cell describes the lowest band poorly, and overstates a localised mode's participation ratio.", "columns": ["per cent of the modes", "their mean diffusivity in mm²/s", "per cent of the conductivity at 300 K", "their mean participation ratio at Γ", "per cent of the infrared intensity at Γ, by the Born charges of cells 3 and 4"], "by_wavenumber_per_cm": {"0 to 100": [1.1, 2.619, 8.5, 0.05, 0.1], "100 to 200": [8.2, 0.941, 22.8, 0.34, 0.9], "200 to 300": [13.0, 0.733, 26.3, 0.44, 1.3], "300 to 400": [13.9, 0.595, 20.5, 0.46, 2.3], "400 to 500": [12.6, 0.412, 11.2, 0.43, 5.6], "500 to 600": [10.6, 0.3, 5.7, 0.35, 6.0], "600 to 700": [8.4, 0.204, 2.6, 0.29, 6.6], "700 to 800": [7.7, 0.089, 0.8, 0.15, 10.4], "800 to 900": [10.0, 0.106, 1.0, 0.17, 23.9], "900 to 1000": [7.2, 0.107, 0.5, 0.14, 21.5], "1000 to 1100": [4.5, 0.063, 0.2, 0.09, 11.4], "1100 to 1200": [1.8, 0.024, 0.0, 0.05, 4.5], "1200 to 1300": [0.8, 0.016, 0.0, 0.03, 4.2], "1300 to 1400": [0.1, 0.005, 0.0, 0.03, 0.8], "1400 to 1500": [0.1, 0.002, 0.0, 0.02, 0.6]}}, "run_times": ["r²SCAN+rVV10 relaxation, perturbation theory and Allen–Feldman sums in our DFT code, 4 runs (98 to 102 atoms): 439 to 508 s each on 16 vCPUs (AMD EPYC).", "r²SCAN+rVV10 relaxation, perturbation theory with a field and Allen–Feldman sums in our DFT code, 3 runs (98 to 102 atoms): 553 to 684 s each on 16 vCPUs (AMD EPYC)."]}